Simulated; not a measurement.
{"material": "amorphous Si₅₂Ti₂₅B₁₄Ge₉ oxide", "family": "silicate glasses and oxynitrides", "design": {"base": "Si", "second": "Ge", "second_percent": 9, "third": "B", "third_percent": 14, "fourth": "Ti", "fourth_percent": 25, "nitrogen": 0}, "nominal_atomic_percent": {"B": 4.78, "Ge": 3.07, "O": 65.87, "Si": 17.75, "Ti": 8.53}, "method": "One cell of this glass, which learned potentials quenched from the melt and DFT then relaxed. One cell's values scatter about the glass's. Springs kept the hot anions from pairing. So fast a quench leaves more disorder than a real glass has, and the composition may really crystallise or unmix. VASP then calculated the cells in r²SCAN+rVV10 at one k-point, without spin. A cell counts as relaxed if no force is over 0.15 eV/Å. A learned potential proposes how the ions follow a strain or a field, and directions in which it slides are pinned. That can leave one cell's modulus a fifth too high. The moduli are Voigt's averages, an upper bound. Neighbours are counted within 1.32 times the cation's usual distance to its three nearest anions, and their means are over the cations. The mean bond length averages each kind of bond's median. The formation energy is from the elements' crystals and molecules, whose runs had their own cutoff and k-meshes, with no correction. The electrons' responses are plain r²SCAN's. The spectrum is of independent electrons on a finer mesh, with the empty bands raised by HSE06's shift. Tauc's line is fitted where α is 30,000 to 200,000 per cm, and no gap is given where it ends well below the cells' lowest transitions. The index is at 633 nm, from ε∞ in a finite field, with that spectrum's dispersion.", "check_against_measurements": {"summary": "Against measurements on dense films and bulk glasses of oxides and oxynitrides, this method's mean error, and its root-mean-square error in a change, were: density 1% low and 5% (45 cases); Young's modulus 18% low and 21% (29 cases); index 1% high and 3% (34 cases); dielectric constant κ 3% low and 37% (76 cases); Tauc gap 13% low and 23% (31 cases, and 1 with no value). Over amorphous materials of all sorts, they were 1% high and 2% for 50 bond lengths, and 1% high and 13% for 53 coordination numbers. No formation energy or thermal conductivity was compared.", "properties": {"density": {"bar": "met", "least_change_taken_as_resolved": "12%"}, "Young's modulus": {"bar": "missed, with an error in a change of 21% (23% among films), against a bar of 11% and 64% for predicting no change", "least_change_taken_as_resolved": "26%"}, "refractive index": {"bar": "missed, with an error in a change of 4.1% among films, against a bar of 3.5% and 19% for predicting no change", "least_change_taken_as_resolved": "7%"}, "dielectric constant κ": {"bar": "missed, with an error in a change of 37% (45% among films), against a bar of 15% and 90% for predicting no change", "least_change_taken_as_resolved": "57%"}, "Tauc gap": {"bar": "missed, with an error in a change of 23%, against a bar of 9% and 39% for predicting no change", "least_change_taken_as_resolved": "26%"}, "mean bond length": {"bar": "missed, with an error in a change of 2.7% among films, against a bar of 2% and 22% for predicting no change", "least_change_taken_as_resolved": "4%"}, "mean coordination number": {"bar": "missed, with an error in a change of 13% (15% among films), against a bar of 10% and 69% for predicting no change", "least_change_taken_as_resolved": "17%"}}}, "atoms_in_the_cell": {"B": 4, "Ge": 3, "O": 66, "Si": 18, "Ti": 9}, "density_g_per_cm3": 2.492, "youngs_modulus_gpa": 51.993, "mean_coordination": 3.971, "mean_bond_length_angstrom": 1.665, "formation_energy_ev_per_atom": -2.892, "static_dielectric_constant": 5.209, "refractive_index": 1.621, "tauc_gap_ev": 5.255, "bulk_modulus_gpa": 33.151, "shear_modulus_gpa": 20.988, "electronic_dielectric_constant": 2.565, "hse06_gap_between_levels_at_gamma_ev": 5.093, "failures": [], "structure_from_the_learned_potential": {"cubic_cell_side_angstrom": 11.437, "positions_angstrom": {"B": [[2.073, 9.737, 0.654], [0.46, 5.805, 5.682], [4.565, 5.429, 3.535], [3.367, 10.099, 9.01]], "Ge": [[1.968, 5.28, 3.556], [3.924, 3.952, 11.272], [11.092, 9.96, 7.71]], "O": [[6.209, 6.453, 6.715], [3.458, 5.817, 2.81], [2.653, 2.459, 7.764], [3.054, 11.423, 8.978], [4.196, 9.555, 9.95], [1.695, 6.024, 5.134], [4.226, 2.705, 10.08], [9.806, 6.619, 1.89], [10.821, 8.486, 0.436], [0.423, 6.119, 7.048], [1.911, 7.078, 9.136], [2.709, 0.304, 6.022], [0.627, 5.55, 2.502], [7.168, 5.963, 9.083], [6.471, 9.753, 3.199], [9.306, 1.711, 0.347], [1.062, 1.338, 2.409], [3.117, 3.166, 1.148], [7.338, 9.197, 5.698], [8.184, 2.154, 3.724], [4.568, 5.568, 4.889], [7.793, 4.286, 7.195], [8.516, 11.373, 5.032], [2.801, 9.323, 8.038], [6.749, 2.313, 10.662], [0.437, 7.916, 3.384], [9.91, 10.764, 11.041], [10.419, 3.954, 7.467], [4.814, 2.234, 6.007], [10.062, 3.627, 2.448], [3.025, 5.113, 10.398], [8.443, 4.894, 3.711], [11.149, 9.227, 9.283], [0.598, 4.854, 9.338], [8.153, 8.642, 1.574], [5.522, 1.388, 8.476], [9.776, 9.084, 4.731], [8.829, 2.442, 8.871], [1.85, 8.56, 1.281], [5.138, 0.353, 11.025], [8.813, 4.581, 10.639], [8.657, 7.174, 10.906], [10.638, 1.379, 4.358], [0.334, 0.122, 7.72], [5.256, 10.757, 5.241], [0.592, 8.87, 6.559], [5.797, 9.528, 0.668], [5.163, 8.114, 4.889], [5.424, 4.698, 0.272], [7.798, 11.161, 1.274], [9.442, 10.005, 7.161], [7.201, 6.239, 1.408], [10.833, 5.404, 4.985], [10.254, 11.422, 2.145], [0.615, 10.676, 3.931], [8.996, 2.159, 6.256], [2.172, 3.567, 3.844], [3.812, 1.235, 3.405], [3.604, 7.103, 6.788], [7.453, 3.596, 1.614], [3.275, 10.383, 0.822], [9.797, 6.186, 8.754], [5.271, 4.368, 7.971], [0.938, 6.309, 0.064], [1.136, 10.306, 11.249], [5.605, 4.831, 2.928]], "Si": [[9.095, 1.42, 4.85], [10.994, 5.265, 8.182], [7.035, 9.787, 1.688], [11.364, 0.513, 3.19], [6.608, 5.259, 7.735], [11.103, 9.694, 10.849], [8.976, 3.209, 7.45], [6.058, 9.458, 4.732], [4.903, 6.829, 5.845], [8.486, 7.162, 1.079], [9.304, 0.178, 0.852], [8.481, 3.488, 2.876], [8.598, 5.98, 9.84], [8.768, 9.92, 5.683], [5.44, 1.598, 10.078], [4.605, 10.308, 11.348], [1.616, 5.831, 10.148], [6.409, 4.856, 1.53]], "Ti": [[8.46, 2.795, 10.611], [2.111, 7.762, 7.511], [0.129, 9.08, 4.601], [0.435, 7.389, 1.449], [2.067, 0.758, 7.633], [10.2, 5.301, 3.215], [4.212, 0.775, 5.114], [4.499, 2.74, 7.716], [2.572, 2.292, 2.631]]}}, "structure_relaxed_by_dft": {"cubic_cell_side_angstrom": 11.451, "positions_angstrom": {"B": [[2.09, 9.718, 0.637], [0.449, 5.831, 5.687], [4.567, 5.462, 3.542], [3.361, 10.093, 9.01]], "Ge": [[1.969, 5.308, 3.572], [3.911, 3.974, 11.311], [11.133, 9.965, 7.704]], "O": [[6.213, 6.458, 6.728], [3.454, 5.856, 2.82], [2.675, 2.482, 7.775], [3.066, 11.429, 8.956], [4.186, 9.556, 9.961], [1.687, 6.072, 5.146], [4.182, 2.697, 10.152], [9.83, 6.615, 1.887], [10.832, 8.494, 0.435], [0.409, 6.124, 7.058], [1.874, 7.074, 9.153], [2.758, 0.296, 6.023], [0.628, 5.536, 2.505], [7.181, 5.971, 9.1], [6.462, 9.731, 3.198], [9.289, 1.717, 0.357], [1.081, 1.359, 2.449], [3.107, 3.238, 1.208], [7.368, 9.199, 5.685], [8.198, 2.146, 3.718], [4.564, 5.592, 4.9], [7.778, 4.28, 7.212], [8.563, 11.368, 5.013], [2.778, 9.316, 8.045], [6.729, 2.351, 10.66], [0.454, 7.917, 3.357], [9.932, 10.785, 11.07], [10.408, 3.955, 7.46], [4.869, 2.269, 5.976], [10.063, 3.636, 2.436], [3.017, 5.136, 10.428], [8.454, 4.89, 3.718], [11.169, 9.251, 9.292], [0.6, 4.825, 9.326], [8.17, 8.642, 1.589], [5.493, 1.427, 8.481], [9.821, 9.071, 4.723], [8.83, 2.436, 8.881], [1.871, 8.519, 1.235], [5.145, 0.342, 11.008], [8.814, 4.581, 10.659], [8.678, 7.181, 10.92], [10.659, 1.404, 4.371], [0.365, 0.115, 7.694], [5.305, 10.798, 5.244], [0.602, 8.854, 6.563], [5.826, 9.544, 0.655], [5.146, 8.147, 4.939], [5.416, 4.723, 0.279], [7.825, 11.164, 1.307], [9.478, 10.011, 7.148], [7.227, 6.238, 1.398], [10.84, 5.417, 4.985], [10.285, 0.004, 2.154], [0.607, 10.688, 3.953], [8.976, 2.156, 6.255], [2.191, 3.597, 3.904], [3.836, 1.273, 3.421], [3.599, 7.075, 6.824], [7.436, 3.595, 1.624], [3.293, 10.371, 0.819], [9.814, 6.181, 8.771], [5.262, 4.392, 8.014], [0.876, 6.27, 0.049], [1.145, 10.308, 11.266], [5.614, 4.873, 2.936]], "Si": [[9.109, 1.418, 4.85], [11.0, 5.255, 8.183], [7.05, 9.787, 1.695], [11.388, 0.524, 3.212], [6.605, 5.268, 7.757], [11.121, 9.707, 10.865], [8.966, 3.203, 7.455], [6.071, 9.468, 4.743], [4.899, 6.84, 5.871], [8.512, 7.168, 1.08], [9.321, 0.183, 0.867], [8.482, 3.488, 2.873], [8.612, 5.982, 9.856], [8.805, 9.915, 5.668], [5.415, 1.619, 10.091], [4.62, 10.31, 11.352], [1.591, 5.816, 10.158], [6.41, 4.871, 1.534]], "Ti": [[8.452, 2.796, 10.617], [2.1, 7.745, 7.529], [0.158, 9.068, 4.594], [0.437, 7.381, 1.431], [2.097, 0.775, 7.625], [10.211, 5.3, 3.218], [4.248, 0.798, 5.116], [4.507, 2.764, 7.673], [2.578, 2.33, 2.674]]}}, "run_times": ["melt and quench on the learned potential PET-MAD-S 1.6 (with VASP's single points, to correct its pressure), 6 runs (99 to 102 atoms): 3,708 to 4,432 s each on 4 vCPUs (Intel Xeon).", "r²SCAN+rVV10 relaxation in VASP, 6 runs (99 to 102 atoms): 488 to 2,648 s each on 16 vCPUs (AMD EPYC, Intel Xeon).", "r²SCAN response to a field in VASP, 4 runs (99 to 102 atoms): 1,900 to 2,321 s each on 16 vCPUs (AMD EPYC).", "r²SCAN response to a field in VASP (again, by damped steps, as the Born charges had missed their sum rule), 2 runs (100 to 102 atoms): 1,463 to 2,174 s each on 16 vCPUs (AMD EPYC, Intel Xeon).", "r²SCAN+rVV10 force constants in VASP, 4 runs (99 to 102 atoms): 992 to 2,280 s each on 16 vCPUs (AMD EPYC, Intel Xeon).", "r²SCAN+rVV10 elastic constants in VASP, 6 runs (99 to 102 atoms): 1,369 to 2,882 s each on 16 vCPUs (AMD EPYC, Intel Xeon).", "HSE06 levels in VASP, 4 runs (99 to 102 atoms): 214 to 334 s each on 16 vCPUs (AMD EPYC, Intel Xeon).", "r²SCAN optical spectrum in VASP, 4 runs (99 to 102 atoms): 715 to 989 s each on 16 vCPUs (AMD EPYC)."]}